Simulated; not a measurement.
{"title": "Neutral ligand's displacement, on hydroxylated monoclinic HfO₂(-111), with 2.3 terminal OH and 2.3 bridging OH per nm²: a surface O displaces CO from Mo(CO)₆", "sort": "neutral ligand's displacement", "process": "Steps of this sort occur in a precursor's half-cycle of atomic layer deposition. These molecules and this surface are one of many combinations that were calculated for comparison, and need not be a working process.", "equation": "Mo(CO)₆ → Mo(CO)₅* + CO", "notation": "A star marks what is bound to the surface. CO is carbonyl.", "surface": "hydroxylated monoclinic HfO₂(-111), with 2.3 terminal OH and 2.3 bridging OH per nm²", "molecules": ["Mo(CO)₆, hexacarbonylmolybdenum", "CO, carbon monoxide"], "series": [{"series": "on several surfaces: a surface X displaces CO from Mo(CO)₆", "what_changes": "the surface", "here": "hydroxylated monoclinic HfO₂(-111), with 2.3 terminal OH and 2.3 bridging OH per nm²"}, {"series": "on hydroxylated monoclinic HfO₂(-111), with 2.3 terminal OH and 2.3 bridging OH per nm²: a surface O displaces CO from M(CO)₆", "what_changes": "the central atom M", "here": "Mo"}], "method": {"slab": "The slab was cut from the bulk crystal, with 3 trilayers, of which the lowest is held. Water was split on it, at places that were sought with the learned potential PET-MAD and ranked in r²SCAN+rVV10. Its back has the same ending, which is held too. The cell has r²SCAN+rVV10's own lattice constants. A terminal OH can lean over to bridge two Hf at almost no change of energy, so an adsorbate can move it. On the like face of ZrO₂ every OH is bridging. For this record DFT relaxed all but the 45 held atoms of the slab's 126 (Hf₃₆H₁₂O₇₈), in a periodic cell of 11.87 by 12.09 Å at 114° (1.31 nm²) that is 30 Å high.", "dft": "Plane-wave PAW DFT in our DFT code, with a cutoff of 540 eV (around which the plane waves fade out), the Γ point alone, Gaussian smearing of 0.01 eV and a dipole correction. Each gas is one molecule in a box, at the same cutoff. Structures were converged on r²SCAN+rVV10's own forces, to 0.03 eV/Å unless a doubt says otherwise, by our optimiser, in which a learned potential only chooses the next point. Each energy is then a single point with a search for lower electronic states, magnetic ones included. The values in HSE06-D3(BJ), rev-vdW-DF2, RPBE and ωB97M-V are such single points on r²SCAN+rVV10's structures, and not those methods' own minima or saddles. RPBE has no dispersion term, so can put a state that dispersion binds, as it does a large adsorbed molecule, far too high.", "search": "Paths were searched with the potential PET-MAD (PET-MAD-S 1.6, learned from r²SCAN without spin), with D3(BJ) added. From 12 choices of reacting atoms it relaxed 224 poses with the bonds half made, tried to climb from 34 of them to saddles, and drove the bonds from 20 other starts, and found 39 paths, repeats included. The choices were of these sorts: at an OH bonded to one Hf; at an OH bonded to two Hf; at an O atom bonded to three Hf. A second learned potential made 171 further searches for saddles and relaxed 200 poses of the adsorbed gas. The path that is given began as the second potential's proposal. 8 of the lowest paths were then tried in DFT. The record gives one that runs downhill from the gas if there is one, and otherwise the lowest, preferring those without side reactions. Each saddle has a negative curvature in DFT, and was followed down on both sides. A lower path, or another reaction altogether, may exist. Any barrier between the gas and the path's start wasn't searched for in DFT.", "zero_point_terms": "They are harmonic, from the vibrations of 17 atoms at and around the reacting bonds, with all the others held. Each is for r²SCAN+rVV10's own states, and needn't suit a method whose value is between others.", "warnings": "The optimiser's points go through the program's interface for dynamics, which can warn of a trajectory's energy whenever the search jumps to an unrelated structure. A real change of electronic state at a given structure shows against its single point, and is then listed as a doubt."}, "known_errors": ["This sort of step hasn't been checked against measurements. Where 17 of our saddles' energies from the gas were set against experiments, mostly for small molecules on silicon and metals, r²SCAN+rVV10 was off by 0.38 eV on average (70% of their mean size), and too low in 16. On the same structures the error was 0.30 eV (55%) in rev-vdW-DF2, 0.28 eV (51%) in RPBE.", "In 97 random steps of this kind, searched with one potential, a second search with twice the tries found a path more than 0.1 eV lower, or one with no barrier, in 16, where barriers averaged 0.9 eV. Three slower ones hadn't ended, and neither search can find a mechanism that wasn't among its routes.", "On our structures, mostly of non-metals, VASP's single points repeated 133 of r²SCAN+rVV10's barriers to 0.008 eV on average (1% of their mean size), and 159 reaction energies to 0.012 eV (1%). A finer k-mesh moved such values by under 0.01 eV on average (under 1%), and by 0.17 eV at most.", "Energies are electronic ones, extrapolated to no smearing, with no zero-point, thermal or entropy terms and no spin–orbit coupling. They hold for this slab and coverage, and the slab's size wasn't varied for this case."], "doubts": ["Some of these results are doubtful; see the notes after them."], "reacting_bonds": {"site_and_mechanism": "at an OH bonded to two Hf", "bonds_to_form": ["Mo127–O115"], "bonds_to_break": ["Mo127–C128"]}, "outcome": "One saddle was found on the path.", "values": [{"quantity": "barrier", "definition": "The energy of the saddle less that of the adsorbed complex. The path itself starts 0.06 eV above the latter, and no barrier between those two was calculated.", "eV": {"r²SCAN+rVV10": 1.16, "HSE06-D3(BJ)": 1.18, "rev-vdW-DF2": 1.17, "RPBE": 1.41, "ωB97M-V": 1.24}, "agreement": "The slab's 4 methods with dispersion span 0.08 eV, or 7% of r²SCAN+rVV10's value.", "zero_point_term_to_add_eV": {"r²SCAN+rVV10": -0.04}}, {"quantity": "saddle's energy from the gas", "definition": "The energy of the saddle less that of the reactants apart. It's negative where the saddle lies below the gas's level.", "eV": {"r²SCAN+rVV10": 0.23, "HSE06-D3(BJ)": 0.2, "rev-vdW-DF2": 0.53, "RPBE": 1.9, "ωB97M-V": 0.28}, "agreement": "The slab's 4 methods with dispersion agree on the sign, and span 0.33 eV, or 143% of r²SCAN+rVV10's value. RPBE, without dispersion, has the same sign as r²SCAN+rVV10.", "zero_point_term_to_add_eV": {"r²SCAN+rVV10": -0.01}}, {"quantity": "reverse barrier", "definition": "The energy of the saddle less that of the path's end.", "eV": {"r²SCAN+rVV10": 0.82, "HSE06-D3(BJ)": 0.77, "rev-vdW-DF2": 0.65, "RPBE": 0.12, "ωB97M-V": 0.86}, "agreement": "The slab's 4 methods with dispersion span 0.21 eV, or 26% of r²SCAN+rVV10's value.", "zero_point_term_to_add_eV": {"r²SCAN+rVV10": -0.02}}, {"quantity": "largest rise", "definition": "Each method's own largest rise from one state to a later one, between the reactants and the products, among the states that it calculated. In r²SCAN+rVV10 it's from the adsorbed complex to the saddle.", "eV": {"r²SCAN+rVV10": 1.16, "HSE06-D3(BJ)": 1.18, "rev-vdW-DF2": 1.17, "RPBE": 1.9, "ωB97M-V": 1.24}, "agreement": "The slab's 4 methods with dispersion span 0.08 eV, or 7% of r²SCAN+rVV10's value.", "zero_point_term_to_add_eV": {"r²SCAN+rVV10": -0.04}}, {"quantity": "adsorption energy", "definition": "The energy of the adsorbed complex less that of the reactants apart. It's negative where the gas binds, before it reacts. Only places near the reacting sites were searched.", "eV": {"r²SCAN+rVV10": -0.94, "HSE06-D3(BJ)": -0.98, "rev-vdW-DF2": -0.64, "RPBE": 0.49, "ωB97M-V": -0.95}, "agreement": "The slab's 4 methods with dispersion agree on the sign, and span 0.34 eV, or 36% of r²SCAN+rVV10's value. RPBE, without dispersion, has the opposite sign to r²SCAN+rVV10.", "zero_point_term_to_add_eV": {"r²SCAN+rVV10": 0.03}}, {"quantity": "reaction energy", "definition": "The energy of the products apart less that of the reactants apart. It's negative where the step releases energy. The surface after was relaxed from this path's end, and may not be in its lowest form.", "eV": {"r²SCAN+rVV10": -0.13, "HSE06-D3(BJ)": -0.19, "rev-vdW-DF2": 0.22, "RPBE": 1.57, "ωB97M-V": -0.25}, "agreement": "The slab's 4 methods with dispersion disagree on the sign, and span 0.47 eV, or 362% of r²SCAN+rVV10's value. RPBE, without dispersion, has the opposite sign to r²SCAN+rVV10.", "zero_point_term_to_add_eV": {"r²SCAN+rVV10": -0.05}}, {"quantity": "reaction energy before anything leaves", "definition": "The energy of the path's end less that of the reactants apart.", "eV": {"r²SCAN+rVV10": -0.59, "HSE06-D3(BJ)": -0.56, "rev-vdW-DF2": -0.12, "RPBE": 1.78, "ωB97M-V": -0.57}, "agreement": "The slab's 4 methods with dispersion agree on the sign, and span 0.47 eV, or 80% of r²SCAN+rVV10's value. RPBE, without dispersion, has the opposite sign to r²SCAN+rVV10.", "zero_point_term_to_add_eV": {"r²SCAN+rVV10": 0.01}}, {"quantity": "desorption energy of what leaves", "definition": "The energy of the products apart less that of the path's end. It includes the surface's relaxation afterwards, and no barrier to it was searched for.", "eV": {"r²SCAN+rVV10": 0.46, "HSE06-D3(BJ)": 0.37, "rev-vdW-DF2": 0.34, "RPBE": -0.21, "ωB97M-V": 0.33}, "agreement": "The slab's 4 methods with dispersion agree on the sign, and span 0.13 eV, or 28% of r²SCAN+rVV10's value. RPBE, without dispersion, has the opposite sign to r²SCAN+rVV10.", "zero_point_term_to_add_eV": {"r²SCAN+rVV10": -0.06}}], "rate_constants": {"about": "log₁₀ of rates in s⁻¹ over one saddle at one site, by harmonic transition-state theory. Each takes its method's energies, and r²SCAN+rVV10's quantum vibrations of the atoms that the zero-point terms cover, with those under 50 cm⁻¹ raised to that. The spread is that of the methods with dispersion. It isn't the whole error, since tunnelling, other paths, anharmonic motion and the other atoms' entropy are left out. None is given where a barrier is too low for the theory, or from a molecule that the method binds by under 3kT. They haven't been checked against measurements, and aren't rates of growth or etching.", "tables": [{"of": "From the gas over the saddle. It's for a free site and an ideal gas at 1 Torr, and holds while adsorbed molecules mostly desorb again. None is given where they would mostly fill the site.", "rates": [{"celsius": 100, "log10_per_second": {"r²SCAN+rVV10": -3.6, "HSE06-D3(BJ)": -3.3, "rev-vdW-DF2": -7.7, "RPBE": -26.2, "ωB97M-V": -4.4}, "spread_in_decades": 4.4}, {"celsius": 200, "log10_per_second": {"r²SCAN+rVV10": -2.8, "HSE06-D3(BJ)": -2.5, "rev-vdW-DF2": -6.0, "RPBE": -20.6, "ωB97M-V": -3.4}, "spread_in_decades": 3.5}, {"celsius": 300, "log10_per_second": {"r²SCAN+rVV10": -2.2, "HSE06-D3(BJ)": -2.0, "rev-vdW-DF2": -4.9, "RPBE": -16.9, "ωB97M-V": -2.7}, "spread_in_decades": 2.9}, {"celsius": 400, "log10_per_second": {"r²SCAN+rVV10": -1.8, "HSE06-D3(BJ)": -1.6, "rev-vdW-DF2": -4.1, "RPBE": -14.3, "ωB97M-V": -2.2}, "spread_in_decades": 2.5}]}, {"of": "From the adsorbed complex over the saddle. The molecule can desorb instead, so this doesn't rank gases by how readily they react.", "rates": [{"celsius": 100, "log10_per_second": {"r²SCAN+rVV10": -2.6, "HSE06-D3(BJ)": -2.8, "rev-vdW-DF2": -2.7, "RPBE": null, "ωB97M-V": -3.6}, "spread_in_decades": 1.0}, {"celsius": 200, "log10_per_second": {"r²SCAN+rVV10": 0.6, "HSE06-D3(BJ)": 0.5, "rev-vdW-DF2": 0.6, "RPBE": null, "ωB97M-V": -0.1}, "spread_in_decades": 0.7}, {"celsius": 300, "log10_per_second": {"r²SCAN+rVV10": 2.8, "HSE06-D3(BJ)": 2.6, "rev-vdW-DF2": 2.7, "RPBE": null, "ωB97M-V": 2.1}, "spread_in_decades": 0.7}, {"celsius": 400, "log10_per_second": {"r²SCAN+rVV10": 4.3, "HSE06-D3(BJ)": 4.2, "rev-vdW-DF2": 4.2, "RPBE": null, "ωB97M-V": 3.7}, "spread_in_decades": 0.6}]}, {"of": "Backwards from the path's end over the saddle. The molecule can desorb instead, so this doesn't rank gases by how readily they react.", "rates": [{"celsius": 100, "log10_per_second": {"r²SCAN+rVV10": 2.3, "HSE06-D3(BJ)": 3.0, "rev-vdW-DF2": 4.5, "RPBE": null, "ωB97M-V": 1.8}, "spread_in_decades": 2.7}, {"celsius": 200, "log10_per_second": {"r²SCAN+rVV10": 4.6, "HSE06-D3(BJ)": 5.2, "rev-vdW-DF2": 6.4, "RPBE": null, "ωB97M-V": 4.2}, "spread_in_decades": 2.2}, {"celsius": 300, "log10_per_second": {"r²SCAN+rVV10": 6.2, "HSE06-D3(BJ)": 6.6, "rev-vdW-DF2": 7.6, "RPBE": null, "ωB97M-V": 5.8}, "spread_in_decades": 1.8}, {"celsius": 400, "log10_per_second": {"r²SCAN+rVV10": 7.2, "HSE06-D3(BJ)": 7.6, "rev-vdW-DF2": 8.5, "RPBE": null, "ωB97M-V": 7.0}, "spread_in_decades": 1.5}]}]}, "notes": ["A separate search over sites and conformers found no product of this equation alone that lies more than 0.05 eV below this path's."], "states": {"about": "All of these are r²SCAN+rVV10's, unless a key names another method. An atom's number is its place in the cell, and a bonded neighbour is any atom within about 1.3 times the sum of the covalent radii, which at a saddle can be a mere contact. Energies count from the surface before the step, with any arriving gas far away. An imaginary wavenumber is from DFT's curvature along a direction that the optimiser's model gave, so its size is a lower limit. Stiff vibrations are the harmonic ones above 1300 cm⁻¹, of the atoms around the reacting bonds alone. A slab's gap and edges are those of the whole thin slab at its k-points, surface states and underside included, so they aren't the material's own. Where a molecule has no bound empty level, its LUMO is a state of its box. The dipole is the whole cell's, and is positive where its positive end is on top.", "in_order": [{"state": "the surface before the step", "is": "a minimum", "stiff_vibrations_per_cm": [3172], "bonded_neighbours_Å": {"O115": "H118 0.99, Hf108 2.12, Hf92 2.17"}, "bader_charges_e": {"O115": -1.32}, "gap_eV": {"r²SCAN+rVV10": 4.86, "HSE06-D3(BJ)": 5.98}, "band_edges_from_the_vacuum_eV": {"r²SCAN+rVV10": {"highest_filled": -7.01, "lowest_empty": -2.15}, "HSE06-D3(BJ)": {"highest_filled": -7.74, "lowest_empty": -1.76}}, "dipole_e_Å": 0.01}, {"state": "the arriving gas", "is": "a molecule of MoC₆O₆", "lengths_Å": {"Mo127–C128": 2.05}, "stiff_vibrations_per_cm": [2042, 2042, 2043, 2068, 2069, 2165], "bonded_neighbours_Å": {"Mo127": "C136 2.05, C128 2.05, C134 2.05, C132 2.05, C130 2.05, C138 2.05", "C128": "O129 1.14, Mo127 2.05"}, "bader_charges_e": {"Mo127": 1.45, "C128": 0.93}, "homo_lumo_gap_eV": {"r²SCAN+rVV10": 3.91, "HSE06-D3(BJ)": 4.64}}, {"state": "the adsorbed complex", "is": "a minimum off the path, the lowest that was found with the gas whole, which may lie at another site", "energy_eV": -0.94, "lengths_Å": {"Mo127–C128": 2.06, "O131–Hf101": 2.56, "O135–Hf107": 2.61}, "stiff_vibrations_per_cm": [1970, 2012, 2052, 2066, 2077, 2162, 3217], "bonded_neighbours_Å": {"Hf101": "O80 2.00, O105 2.12, O113 2.12, O95 2.13, O111 2.17, O89 2.24, O131 2.56", "Hf107": "O83 2.01, O96 2.05, O116 2.13, O85 2.13, O109 2.17, O114 2.25, O135 2.61", "Mo127": "C134 2.03, C130 2.04, C138 2.06, C136 2.06, C132 2.06, C128 2.06", "C128": "O129 1.14, Mo127 2.06", "O131": "C130 1.15, Hf101 2.56", "O135": "C134 1.15, Hf107 2.61"}, "bader_charges_e": {"Hf101": 2.72, "Hf107": 2.74, "Mo127": 1.47, "C128": 0.95, "O131": -1.23, "O135": -1.23, "sum over the atoms from the gas": -0.02}, "gap_eV": {"r²SCAN+rVV10": 3.66, "HSE06-D3(BJ)": 4.42}, "dipole_e_Å": 0.27, "other_bonds_since_the_reactants": "Hf101–O131 and Hf107–O135 formed"}, {"state": "the path's start", "is": "a minimum", "energy_eV": -0.88, "lengths_Å": {"Mo127–O115": 3.98, "Mo127–C128": 2.02}, "other_bonds_since_the_reactants": "Hf102–O133 and Hf108–O129 formed"}, {"state": "the saddle", "is": "a saddle", "energy_eV": 0.23, "lengths_Å": {"Mo127–O115": 2.85, "Mo127–C128": 2.57}, "angles_deg": {"C128–Mo127–O115": 63}, "imaginary_wavenumber_per_cm": 147, "stiff_vibrations_per_cm": [1940, 2009, 2012, 2056, 2072, 2138, 3029], "bonded_neighbours_Å": {"O115": "H118 1.00, Hf92 2.16, Hf108 2.18", "Mo127": "C138 1.95, C132 2.00, C136 2.04, C130 2.07, C134 2.08, C128 2.57", "C128": "O129 1.14, Mo127 2.57"}, "bader_charges_e": {"O115": -1.34, "Mo127": 1.47, "C128": 1.03}, "gap_eV": {"r²SCAN+rVV10": 2.24, "HSE06-D3(BJ)": 2.93}, "dipole_e_Å": -0.15, "other_bonds_since_the_reactants": "Hf102–O133 formed"}, {"state": "the path's end", "is": "a minimum", "energy_eV": -0.59, "lengths_Å": {"Mo127–O115": 2.36, "Mo127–C128": 3.92}, "stiff_vibrations_per_cm": [1854, 1934, 2015, 2040, 2112, 2208, 2795], "bonded_neighbours_Å": {"O115": "H118 1.01, Hf92 2.24, Hf108 2.27, Mo127 2.36", "Mo127": "C138 1.97, C130 1.98, C132 2.02, C134 2.05, C136 2.08, O115 2.36", "C128": "O129 1.12, Hf108 2.53"}, "bader_charges_e": {"O115": -1.35, "Mo127": 1.51, "C128": 1.14}, "gap_eV": {"r²SCAN+rVV10": 2.57, "HSE06-D3(BJ)": 3.32}, "dipole_e_Å": -0.19, "other_bonds_since_the_reactants": "Hf102–O133, Hf106–O131 and Hf108–C128 formed"}, {"state": "the surface after the step", "is": "a minimum", "lengths_Å": {"Mo127–O115": 2.35}, "stiff_vibrations_per_cm": [1870, 1919, 2017, 2048, 2118, 2729], "bonded_neighbours_Å": {"O115": "H118 1.02, Hf108 2.23, Hf92 2.25, Mo127 2.35", "Mo127": "C138 1.97, C132 1.99, C130 2.00, C134 2.07, C136 2.08, O115 2.35"}, "bader_charges_e": {"O115": -1.35, "Mo127": 1.5}, "gap_eV": {"r²SCAN+rVV10": 2.8, "HSE06-D3(BJ)": 3.51}, "band_edges_from_the_vacuum_eV": {"r²SCAN+rVV10": {"highest_filled": -6.33, "lowest_empty": -3.53}, "HSE06-D3(BJ)": {"highest_filled": -6.68, "lowest_empty": -3.17}}, "dipole_e_Å": -0.28, "other_bonds_since_the_reactants": "Hf102–O133 and Hf106–O131 formed"}, {"state": "the leaving gas", "is": "a molecule of CO", "stiff_vibrations_per_cm": [2196], "bonded_neighbours_Å": {"C128": "O129 1.13"}, "bader_charges_e": {"C128": 1.21}, "homo_lumo_gap_eV": {"r²SCAN+rVV10": 7.82, "HSE06-D3(BJ)": 9.19}}]}, "structures": {"about": "Positions in Å of the reacting groups and the atoms that hold them, with the vacuum along +z. The slab is periodic in its plane, so two bonded atoms may be printed a cell apart. The minima and saddles are r²SCAN+rVV10's.", "the path's start": "Hf92 7.74 5.36 14.50; Hf102 4.49 3.20 14.84; Hf106 10.61 3.47 15.03; Hf108 5.00 7.16 15.08; O115 6.73 6.37 16.09; H118 7.25 7.14 16.47; Mo127 5.58 5.12 19.70; C128 4.90 6.52 18.41; O129 4.49 7.25 17.62; C130 7.50 5.40 18.97; O131 8.56 5.55 18.60; C132 5.19 3.81 18.20; O133 4.91 3.12 17.33; C134 5.96 6.54 21.15; O135 6.16 7.34 21.94; C136 3.69 4.84 20.44; O137 2.63 4.69 20.85; C138 6.28 3.58 20.90; O139 6.66 2.71 21.54", "the saddle": "Hf92 7.75 5.35 14.48; Hf102 4.49 3.20 14.86; Hf106 10.61 3.47 15.05; Hf108 5.00 7.15 15.06; O115 6.75 6.36 16.10; H118 7.27 7.15 16.44; Mo127 6.11 5.68 18.79; C128 5.23 7.93 17.92; O129 4.98 8.93 18.41; C130 7.84 4.73 18.20; O131 8.73 4.03 18.04; C132 5.20 4.15 17.87; O133 4.76 3.22 17.35; C134 7.28 7.14 19.70; O135 7.97 7.89 20.22; C136 4.36 6.17 19.72; O137 3.41 6.31 20.34; C138 6.32 4.60 20.40; O139 6.43 3.97 21.35", "the path's end": "Hf92 7.75 5.35 14.48; Hf102 4.49 3.19 14.85; Hf106 10.61 3.47 15.11; Hf108 4.97 7.15 15.09; O115 6.78 6.38 16.21; H118 7.27 7.24 16.45; Mo127 7.21 5.26 18.24; C128 3.99 7.34 17.42; O129 3.34 7.56 18.30; C130 8.64 4.04 17.61; O131 9.59 3.40 17.39; C132 5.72 3.99 17.74; O133 4.91 3.24 17.39; C134 8.84 6.48 18.56; O135 9.80 7.08 18.73; C136 6.12 6.59 19.41; O137 5.68 7.25 20.23; C138 7.47 4.33 19.95; O139 7.63 3.78 20.95"}, "notes_on_the_results": {"doubts": ["In the adsorbed complex, from which the barrier counts, the gas is bonded to Hf101 and not to the reacting site. By the saddle that hold has given way to Hf102–O133, and the value includes that change."]}, "run_times": ["search for the step's paths with the learned potential PET-MAD and D3(BJ) (139 atoms): 5,456 s on 16 vCPUs (AMD EPYC).", "first guesses at the step's saddles with the learned potential PET-MAD and D3(BJ) (139 atoms): 478 s on 16 vCPUs (AMD EPYC).", "searches for saddles and their ends with a learned potential, and not DFT, 3 runs (139 atoms): 66 to 583 s each on one shared H100.", "turning groups about their bonds, with no energies: 2 s on 4 vCPUs (AMD EPYC).", "relaxations with a learned potential, and not DFT, 2 runs (137 to 139 atoms): 40 to 46 s each on one shared H100.", "checks of the proposed structures with the learned potential PET-MAD and D3(BJ), 2 runs (139 atoms): 58 to 205 s each on 8 vCPUs (AMD EPYC).", "r²SCAN+rVV10 relaxation in our DFT code, with the learned potential PET-MAD choosing the steps, 10 runs (126 to 139 atoms): 46 to 223 s each on 16 vCPUs (AMD EPYC).", "r²SCAN+rVV10 single point in our DFT code, with a search for lower electronic states, 13 runs (126 to 139 atoms): 105 to 234 s each on 16 vCPUs (AMD EPYC).", "r²SCAN+rVV10 relaxation of a molecule in our DFT code, with the learned potential PET-MAD choosing the steps, 2 runs (2 to 13 atoms): 24 to 100 s each on 8 vCPUs (AMD EPYC).", "r²SCAN+rVV10 single point of a molecule in our DFT code, with a search for lower electronic states, 2 runs (2 to 13 atoms): 27 to 61 s each on 8 vCPUs (AMD EPYC).", "r²SCAN+rVV10 search for saddles and their ends in our DFT code, with the learned potential PET-MAD choosing the steps (139 atoms): 5,212 s on 16 vCPUs (AMD EPYC).", "search for the lowest product with the learned potential PET-MAD and D3(BJ) (139 atoms): 441 s on 16 vCPUs (AMD EPYC).", "rev-vdW-DF2 single point of a molecule in our DFT code, with a search for lower electronic states, 2 runs (2 to 13 atoms): 20 to 41 s each on 8 vCPUs (AMD EPYC).", "RPBE single point of a molecule in our DFT code, with a search for lower electronic states, 2 runs (2 to 13 atoms): 11 to 23 s each on 8 vCPUs (AMD EPYC).", "HSE06-D3(BJ) single point of a molecule in our DFT code, with a search for lower electronic states (13 atoms): 11 s on one H200.", "ωB97M-V single point of a molecule in our DFT code, with a search for lower electronic states (13 atoms): 20 s on one H200.", "HSE06-D3(BJ) single point of a molecule in our DFT code, with a search for lower electronic states (2 atoms): 16 s on 8 vCPUs (AMD EPYC).", "ωB97M-V single point of a molecule in our DFT code, with a search for lower electronic states (2 atoms): 42 s on 8 vCPUs (AMD EPYC).", "rev-vdW-DF2 single point in our DFT code, with a search for lower electronic states (126 atoms): 72 s on 16 vCPUs (AMD EPYC).", "RPBE single point in our DFT code, with a search for lower electronic states (126 atoms): 60 s on 16 vCPUs (AMD EPYC).", "HSE06-D3(BJ) single point in our DFT code, with a search for lower electronic states (126 atoms): 18 s on one H200.", "ωB97M-V single point in our DFT code, with a search for lower electronic states (126 atoms): 56 s on one H200.", "rev-vdW-DF2 single points on 4 structures in our DFT code, with a search for lower electronic states (139 atoms): 423 s on 16 vCPUs (AMD EPYC).", "RPBE single points on 4 structures in our DFT code, with a search for lower electronic states (139 atoms): 319 s on 16 vCPUs (AMD EPYC).", "HSE06-D3(BJ) single points on 4 structures in our DFT code, with a search for lower electronic states (139 atoms): 110 s on one H200.", "ωB97M-V single points on 4 structures in our DFT code, with a search for lower electronic states (139 atoms): 232 s on one H200.", "r²SCAN+rVV10 force constants by finite differences in our DFT code, 5 runs (126 to 139 atoms): 403 to 1,930 s each on 16 vCPUs (AMD EPYC).", "r²SCAN+rVV10 force constants by finite differences in our DFT code, 2 runs (2 to 13 atoms): 40 to 613 s each on 8 vCPUs (AMD EPYC)."]}